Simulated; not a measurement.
{"formula": "Ni19Si12", "space_group": "C2", "property": "electric field gradients and quadrupole couplings", "method": {"name": "r²SCAN", "program": "our DFT code", "known_error": "In our tests on 74 crystals, 83 quadrupole couplings of various elements lay typically 10% from the measured ones, and within 25% four times in five, though small ones can be far off."}, "notes": ["The gradients are for atoms at rest. Vzz is the tensor's principal value of largest size. A coupling is the size of eQVzz/h, for the isotope's tabulated quadrupole moment Q (Stone, IAEA, INDC(NDS)-0833, 2021). A site's number counts its element's sites in the structure's order."], "caution": "Some of these results are doubtful; see the notes after them.", "structure": {"cell": {"a": 11.215, "b": 6.463, "c": 9.738, "beta": 90.32}, "sites": [["Ni", "2a", 0, 0, 0], ["Ni", "4c", 0.0013, 0.3194, 0.7641], ["Ni", "4c", 0.0042, 0.6599, 0.626], ["Ni", "4c", 0.0157, 0.6604, 0.8775], ["Ni", "4c", 0.1575, 0.1462, 0.6258], ["Ni", "4c", 0.1579, 0.1538, 0.3741], ["Ni", "4c", 0.1657, 0.8198, 0.2492], ["Ni", "4c", 0.1714, 0.4915, 0.4996], ["Ni", "4c", 0.1758, 0.1327, 0.8765], ["Ni", "4c", 0.1834, 0.1694, 0.1235], ["Si", "2a", 0, 0.3477, 0], ["Si", "2b", 0, 0.3035, 0.5], ["Si", "4c", 0.016, 0.9709, 0.7479], ["Si", "4c", 0.1478, 0.8387, 0.5022], ["Si", "4c", 0.168, 0.5151, 0.7466], ["Si", "4c", 0.1738, 0.8179, 0.0067], ["Si", "4c", 0.1798, 0.4718, 0.2535]], "relaxed_in": "r²SCAN", "starting_structure": "a guess, made by putting other elements into another crystal's structure, and relaxing or resizing it with learned potentials"}, "values": {"sites": {"Ni1": {"Vzz_1e21_V_per_m2": 0.64, "asymmetry": 0.38, "Vzz_axis": "along b (towards a neighbouring Si)", "isotope": "61Ni", "quadrupole_coupling_size_MHz": 2.49, "highest_NQR_line_MHz": 1.28}, "Ni2": {"Vzz_1e21_V_per_m2": 0.66, "asymmetry": 0.42, "Vzz_axis": "towards a neighbouring Si", "isotope": "61Ni", "quadrupole_coupling_size_MHz": 2.58, "highest_NQR_line_MHz": 1.33}, "Ni3": {"Vzz_1e21_V_per_m2": -2.2, "asymmetry": 0.42, "Vzz_axis": "at 52° to its shortest bond (to Si)", "isotope": "61Ni", "quadrupole_coupling_size_MHz": 8.62, "highest_NQR_line_MHz": 4.44}, "Ni4": {"Vzz_1e21_V_per_m2": -3.24, "asymmetry": 0.72, "Vzz_axis": "at 55° to its shortest bond (to Si)", "isotope": "61Ni", "quadrupole_coupling_size_MHz": 12.7, "highest_NQR_line_MHz": 6.88}, "Ni5": {"Vzz_1e21_V_per_m2": -2.55, "asymmetry": 0.28, "Vzz_axis": "at 50° to its shortest bond (to Si)", "isotope": "61Ni", "quadrupole_coupling_size_MHz": 9.99, "highest_NQR_line_MHz": 5.06}, "Ni6": {"Vzz_1e21_V_per_m2": -2.5, "asymmetry": 0.42, "Vzz_axis": "at 74° to its shortest bond (to Si)", "isotope": "61Ni", "quadrupole_coupling_size_MHz": 9.78, "highest_NQR_line_MHz": 5.03}, "Ni7": {"Vzz_1e21_V_per_m2": 0.52, "asymmetry": 0.26, "Vzz_axis": "towards a neighbouring Si", "isotope": "61Ni", "quadrupole_coupling_size_MHz": 2.03, "highest_NQR_line_MHz": 1.02}, "Ni8": {"Vzz_1e21_V_per_m2": -1.08, "asymmetry": 0.86, "Vzz_axis": "towards a neighbouring Si", "isotope": "61Ni", "quadrupole_coupling_size_MHz": 4.22, "highest_NQR_line_MHz": 2.35}, "Ni9": {"Vzz_1e21_V_per_m2": -2.82, "asymmetry": 0.69, "Vzz_axis": "at 59° to its shortest bond (to Si)", "isotope": "61Ni", "quadrupole_coupling_size_MHz": 11.0, "highest_NQR_line_MHz": 5.94}, "Ni10": {"Vzz_1e21_V_per_m2": -2.63, "asymmetry": 0.43, "Vzz_axis": "towards a neighbouring Ni", "isotope": "61Ni", "quadrupole_coupling_size_MHz": 10.3, "highest_NQR_line_MHz": 5.3}, "Si1": {"Vzz_1e21_V_per_m2": 6.24, "asymmetry": 0.22}, "Si2": {"Vzz_1e21_V_per_m2": -4.45, "asymmetry": 0.24}, "Si3": {"Vzz_1e21_V_per_m2": -5.07, "asymmetry": 0.22}, "Si4": {"Vzz_1e21_V_per_m2": -5.21, "asymmetry": 0.33}, "Si5": {"Vzz_1e21_V_per_m2": -4.65, "asymmetry": 0.5}, "Si6": {"Vzz_1e21_V_per_m2": -3.83, "asymmetry": 0.62}, "Si7": {"Vzz_1e21_V_per_m2": -4.76, "asymmetry": 0.48}}}, "ground_state": {"method": "r²SCAN", "program": "our DFT code", "energy_above_hull_meV_per_atom": 35, "magnetic_order": "none"}, "notes_on_the_results": {"notes": ["At Ni1, a coarser mesh of k-points changes the gradient by 14%.", "At Ni2, a coarser mesh of k-points changes the gradient by 8%.", "At Ni7, a coarser mesh of k-points changes the gradient by 11%.", "At Ni8, a coarser mesh of k-points changes the gradient by 5%.", "By Löwdin's projections, Ni10's d orbitals hold 8.89 electrons, and dxy + dx²−y² − (dxz + dyz)/2 − dz² is +0.04, with z along the axis of Vzz; Ni4's d orbitals hold 8.89 electrons, and dxy + dx²−y² − (dxz + dyz)/2 − dz² is +0.03, with z along the axis of Vzz; Ni9's d orbitals hold 8.89 electrons, and dxy + dx²−y² − (dxz + dyz)/2 − dz² is +0.04, with z along the axis of Vzz. These counts move charge from anions to cations, so they compare only between sites with like neighbours, and to about 0.03 electron. A positive imbalance makes Vzz more positive, but uneven p orbitals, which aren't counted, often outweigh it.", "The gradient at Ni1, Ni2, Ni3, Ni4, Ni5, Ni6, Ni7, Ni8, Ni9 and Ni10 is less sure than the known error says. In our repeats of gradients over 0.3 × 10²¹ V/m² that passed our other checks, our DFT code's and VASP's sizes differed by over a quarter at 17 of 48 sites of Ni and 12 of 44 of Ir, against 4% of all others.", "At Si1, Si2, Si3, Si4, Si5, Si6 and Si7, a coarser mesh of k-points may change the gradient by up to a quarter, or by 0.04 × 10²¹ V/m² where it is small.", "Where the asymmetry is near 1, Vzz's sign and axis say little."]}, "run_times": {"this_property": ["Our DFT code, r²SCAN single point with electric field gradients, 2 runs (31 atoms): 1.8 min (180 k-points) and 2.3 min (320 k-points) on 16 vCPUs (AMD EPYC).", "Our DFT code, r²SCAN single point (31 atoms, 288 k-points): 2.9 min on 16 vCPUs (AMD EPYC).", "Together these used 1.9 vCPU-hours."]}}